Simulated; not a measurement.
{"formula": "Gd6Al2SiS14", "space_group": "P3", "property": "electric field gradients and quadrupole couplings", "method": {"name": "r²SCAN", "program": "dft", "known_error": "In our tests on 74 crystals, none a known magnet or with a U, 83 quadrupole couplings lay typically 10% from the measured ones, but small ones can be far off, and in four salts with nearly degenerate d orbitals Fe's Mössbauer splittings were mostly 1.6 to 3 times too large."}, "notes": ["The gradients are for atoms at rest. Vzz is the tensor's principal value of largest size. A coupling is the size of eQVzz/h, for the isotope's tabulated quadrupole moment Q (Stone, IAEA, INDC(NDS)-0833, 2021). A site's number counts its element's sites in the structure's order.", "Spin–orbit coupling is left out, which can move the gradients at and beside Gd. In our tests it moved some heavy elements' by next to nothing, and Bi's in Bi₂Se₃ by over half.", "The gradient at Gd1 and Gd2 is less sure than the known error says: in our tests on three metals, Gd's was 0.4 to 1.6 times the measured one.", "The gradients are those of the magnetic state, whose order, uneven filling of the orbitals or slight distortion can give a site a gradient or an asymmetry that the structure's symmetry forbids. Where it makes a site's atoms differ, the largest is given. An NQR line leaves out the hyperfine field of that order, which would split it.", "The remaining notes are on the crystal's structure and ground state.", "The gap in r²SCAN is typically 20 to 30% too narrow, by our tests.", "r²SCAN can choose the wrong magnetic order, or give one to a crystal that really has none."], "caution": "Some of these results are doubtful; see the notes after them.", "values": {"sites": {"Gd1": {"Vzz_1e21_V_per_m2": -12.8, "asymmetry": 0.72, "isotope": "155Gd", "quadrupole_coupling_size_MHz": 393, "highest_NQR_line_MHz": 213}, "Gd2": {"Vzz_1e21_V_per_m2": 12.5, "asymmetry": 0.92, "isotope": "155Gd", "quadrupole_coupling_size_MHz": 382, "highest_NQR_line_MHz": 217}, "Al1": {"Vzz_1e21_V_per_m2": -0.67, "asymmetry": 0.0, "Vzz_axis": "along c (towards a neighbouring S)", "isotope": "27Al", "quadrupole_coupling_size_MHz": 2.38, "highest_NQR_line_MHz": 0.714}, "Al2": {"Vzz_1e21_V_per_m2": 0.199, "asymmetry": 0.0, "Vzz_axis": "along c", "isotope": "27Al", "quadrupole_coupling_size_MHz": 0.704, "highest_NQR_line_MHz": 0.211}, "Si": {"Vzz_1e21_V_per_m2": -0.4, "asymmetry": 0.0}, "S1": {"Vzz_1e21_V_per_m2": 2.79, "asymmetry": 0.01, "isotope": "33S", "quadrupole_coupling_size_MHz": 4.68, "highest_NQR_line_MHz": 2.34}, "S2": {"Vzz_1e21_V_per_m2": 9.98, "asymmetry": 0.0, "isotope": "33S", "quadrupole_coupling_size_MHz": 16.7, "highest_NQR_line_MHz": 8.37}, "S3": {"Vzz_1e21_V_per_m2": 4.05, "asymmetry": 0.53, "isotope": "33S", "quadrupole_coupling_size_MHz": 6.79, "highest_NQR_line_MHz": 3.55}, "S4": {"Vzz_1e21_V_per_m2": 4.69, "asymmetry": 0.41, "isotope": "33S", "quadrupole_coupling_size_MHz": 7.87, "highest_NQR_line_MHz": 4.04}, "S5": {"Vzz_1e21_V_per_m2": 3.64, "asymmetry": 0.39, "isotope": "33S", "quadrupole_coupling_size_MHz": 6.11, "highest_NQR_line_MHz": 3.13}, "S6": {"Vzz_1e21_V_per_m2": 9.42, "asymmetry": 0.08, "isotope": "33S", "quadrupole_coupling_size_MHz": 15.8, "highest_NQR_line_MHz": 7.91}}}, "structure": {"cell": {"a": 9.836, "c": 5.866}, "sites": [["Gd", "3d", 0.1082, 0.2992, 0], ["Gd", "3d", 0.4681, 0.4358, 0.5163], ["Al", "1a", 0, 0, 0.5871], ["Al", "1b", "1/3", "2/3", 0.7116], ["Si", "1c", "2/3", "1/3", 0.0944], ["S", "1a", 0, 0, 0.212], ["S", "1c", "2/3", "1/3", 0.7347], ["S", "3d", 0.0983, 0.5727, 0.9449], ["S", "3d", 0.183, 0.4263, 0.4818], ["S", "3d", 0.2393, 0.1476, 0.7405], ["S", "3d", 0.4399, 0.1886, 0.2378]], "relaxed_in": "r²SCAN", "starting_structure": "a guess, made by putting other elements into another crystal's structure, and relaxing or resizing it with learned potentials"}, "ground_state": {"method": "r²SCAN", "program": "dft", "energy_above_hull_meV_per_atom": 0, "magnetic_order": "ferrimagnetic", "kind_of_order_is_decided_in_this_method": false}, "notes_on_the_results": {"notes": ["By Löwdin's projections, Al1's p orbital along the axis of Vzz holds 0.58 electrons, and the two across it 0.55 each on average; Al2's p orbital along the axis of Vzz holds 0.56 electrons, and the two across it 0.59 each on average. These counts move charge from anions to cations, so they compare only between sites with like neighbours, and to about 0.03 electron. In our tests an imbalance of under 0.2 electron followed the gradient poorly.", "Where the asymmetry is near 1, Vzz's sign and axis say little.", "The remaining notes are on the crystal's structure and ground state.", "The magnetic order is undecided, since the lowest states are too close to rank with confidence. Its opposed Gd moments are equal, as in an antiferromagnet, and it counts as ferrimagnetic only because no symmetry relates their sites."]}, "run_times": {"this_property": ["r²SCAN single point with electric field gradients (23 atoms, 128 k-points, spin-polarised): 4.3 min on 16 vCPUs (Intel Xeon).", "r²SCAN single point (23 atoms, 128 k-points, spin-polarised): 5.2 min on 16 vCPUs (Intel Xeon).", "Together these used 2.5 vCPU-hours."]}}